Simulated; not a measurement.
{"formula": "SrTiO3", "space_group": "Pm-3m", "property": "relaxed structure and ground state", "method": {"name": "BEEF-vdW", "program": "VASP 6.6.1", "in_general": "The crystal is relaxed with density functional theory in VASP, a plane-wave PAW code, using BEEF-vdW, a nonlocal van der Waals functional that was trained on molecules, solids and surfaces, with spin. DFT starts from a learned potential's guess (PET-MAD or PET-OMat) where that lies near the starting structure, and from the starting structure too where the guess goes far. A few collinear magnetic orders are tried wherever a moment survives, and the relaxation keeps the starting symmetry unless such an order lowers it. All this is at 0 K, for perfectly ordered crystals, without zero-point energy, spin–orbit coupling or a Hubbard U. VASP gives the energies, forces and stresses, and our own optimiser moves the atoms and the cell, with the stress corrected for the finite cutoff."}, "structure": {"cell": {"a": 3.949}, "sites": [["Sr", "1a", 0, 0, 0], ["Ti", "1b", 0.5, 0.5, 0.5], ["O", "3c", 0, 0.5, 0.5]], "relaxed_in": "BEEF-vdW", "starting_structure": "a measured one from the Crystallography Open Database", "before_relaxation": {"space_group": "Pm-3m", "cell": {"a": 3.905}, "sites": [["Sr", "1a", 0, 0, 0], ["Ti", "1b", 0.5, 0.5, 0.5], ["O", "3c", 0, 0.5, 0.5]]}}, "values": {"volume_Å3_per_atom": 12.31, "density_g_per_cm3": 4.95, "formation_energy_eV_per_atom": -3.185, "band_gap_eV": 1.85, "least_direct_gap_eV": 2.21, "magnetic_order": "none"}, "measured": ["Measured at an unlisted temperature: a = 3.905 Å (Longo et al., Physical Chemistry Chemical Physics, 2010; COD 7212245). The relaxed volume is 3.4% larger."], "notes_on_the_results": {"notes": ["Relaxed SrTiO₃: space group Pm-3m, 5 atoms in the primitive cell, 12.31 Å³ per atom, 4.95 g/cm³", "Neighbours: Sr has 12 O at 2.79 Å [SrO₁₂ cuboctahedron]. Ti has 6 O at 1.97 Å [TiO₆ octahedron]. O has 2 Ti at 1.97 Å (180° apart) and 4 Sr at 2.79 Å. The shortest Sr–Ti distance is 3.42 Å, Sr–Sr 3.95 Å and Ti–Ti 3.95 Å.", "Formation energy: −3.185 eV per atom, from fcc Sr (space group Fm-3m), hcp Ti (space group P6_3/mmc) and O₂ molecules.", "Magnetism: no moments survive from a start with parallel spins.", "Band gap (BEEF-vdW): 1.85 eV, indirect, from R to Γ. The least direct gap is 2.21 eV, at Γ."]}, "run_times": {"this_calculation": ["VASP, BEEF-vdW single point, 2 runs (5 atoms): 28 s (5×5×5 k-mesh, spin-polarised, light settings) and 38 s (500 k-points) on 16 vCPUs (AMD EPYC).", "The learned potential PET-OMat, finite-difference Hessian to precondition DFT's relaxation (5 atoms): 8 s on 4 vCPUs (Intel Xeon).", "VASP, BEEF-vdW relaxation (5 atoms, 5×5×5 k-mesh, 3 steps): 46 s on 16 vCPUs (AMD EPYC).", "VASP, BEEF-vdW single point with band energies (5 atoms, 128 k-points, bands at 49 k-points): 27 s on 16 vCPUs (AMD EPYC).", "Together these used 38 vCPU-minutes."]}}